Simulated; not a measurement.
{"formula": "Ba3SnO", "space_group": "Imma", "property": "optical response and colour of a metal", "method": {"name": "r²SCAN+rVV10", "program": "dft", "known_error": "In our tests on 21 metals, its reflectance near 633 nm missed the measured one by 4 percentage points in the median, but by 19 to 28 in copper, TiN and AuAl₂, and in an earlier test by 38 in VN."}, "notes": ["The spectrum is that of independent particles, without local fields or spin–orbit coupling. The free electrons' damping isn't calculated, but taken as 0.1 eV. The transitions between bands are smeared by 0.1 eV, and their lifetimes, which would smooth peaks and dips, are left out.", "A reflectance is a flat surface's at normal incidence, and the colour is that of its mirror reflection in daylight. They and ε are means over polarisations. The film is free-standing and has that mean ε, and the sunlight is AM1.5G. The sphere is far smaller than the wavelength, and a value for a range is a mean over photon energy."], "caution": "Some of these results are doubtful; see the notes after them.", "structure": {"cell": {"a": 7.687, "b": 10.868, "c": 7.695}, "sites": [["Ba", "4e", 0, 0.25, 0.0229], ["Ba", "8g", 0.25, 0.5115, 0.25], ["Sn", "4e", 0, 0.25, 0.5002], ["O", "4a", 0, 0, 0]], "relaxed_in": "r²SCAN+rVV10", "starting_structure": "a calculated one from the Alexandria database"}, "values": {"unscreened_plasma_energy_of_free_electrons_eV": null, "polarisation_of_plasmon_and_onset": "none, as they are those of the mean ε", "lowest_plasmon_eV": null, "interband_onset_eV": null, "reflectance_percent": {"450 nm": 33, "550 nm": 39, "633 nm": 40, "650 nm": 39}, "permittivity_at_633_nm": {"ε1": 6.9, "ε2": 12}, "interband_ε2": {"0.5 eV": 12, "0.75 eV": 11, "1 eV": 11, "1.25 eV": 10, "1.5 eV": 10, "2 eV": 12, "3 eV": 7.3, "5 eV": 4.5}, "colour_CIELAB": {"L*": 69, "a*": -1, "b*": 6, "C*": 7}, "sunlight_absorbed_by_an_opaque_piece_percent": 62, "daylight_through_a_10_nm_film_percent": 38, "width_of_hyperbolic_range_eV": 0.0, "absorption_of_a_small_sphere_in_water_um2_per_um3": {"400 to 700 nm": 18, "700 to 1350 nm": 5.3}, "mean_interband_ε2_from_800_to_2500_nm": 11}, "ground_state": {"method": "r²SCAN+rVV10", "program": "dft", "energy_above_hull_meV_per_atom": 0, "magnetic_order": "none"}, "notes_on_the_results": {"notes": ["In this method it is a semimetal, whose few free carriers depend on how the Fermi level is smeared. Their plasma energy comes out about 0.5 eV (0.5 along a, 0.4 along b and 0.5 along c), which is too rough to count as a value, and the plasmon gets none either.", "Up to 8 eV, the mean ε₂ of the transitions between bands has local peaks of 12 at 2.0 eV and 9.6 at 3.5 eV. It is already over 1 at 0.3 eV, the lowest energy that is looked at, so no onset is given.", "The absorption of a small sphere of it in water has no strong, clear peak between 0.5 and 5 eV, but rises to 109 μm² per μm³ by 5 eV. The sphere's plasmon needs ε₁ near −3.5 and a small ε₂.", "From 4.15 eV to 4.32 eV, ε₁ is negative for one polarisation and positive for another, and that is the widest of several such stretches. But to count as hyperbolic it has to be larger in size than ε₂ in both, and no such range is 0.05 eV wide. Within that stretch it comes nearest at 4.24 eV, where ε is 0.42 + 5.8i along a, −0.05 + 5.7i along b and −0.45 + 5.9i along c.", "The remaining notes are on the crystal's structure and ground state.", "The ground state's bands, in r²SCAN+rVV10, touch or overlap only slightly, and that functional can close a real gap."]}, "run_times": {"this_property": ["r²SCAN+rVV10 single point with independent-particle optics (10 atoms, 192 k-points, 116 empty bands): 83 min on 4 vCPUs (AMD EPYC)."]}}